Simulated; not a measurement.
{"formula": "Ti2VCo", "space_group": "Fm-3m", "property": "magnetic ground state among collinear orders", "method": {"name": "r²SCAN", "program": "dft", "known_error": "On metals of V to Ni other than oxides and halides in our tests, it told rightly whether a magnet has a net moment or is an antiferromagnet in 82 of 96, made strong magnets' net moments 14% too large on average, and gave moments to 13 of 22 that have no magnetic order. Its competing phases and elements may have used any of our builds. Put on one zero, their energies agreed within 0.13 meV per atom in nine of ten, but about one magnetic run in fifty ended in another state."}, "notes": ["The moments are spins alone, and a site's is that within a sphere whose radius is about 0.4 of its atom's shortest bond.", "Moments that are too large can reverse the polarisation's sign, as they do in iron.", "r²SCAN puts the magnetic metals Cr, Fe and Co too low in energy beside many of their compounds, so one that has been made can seem unstable, most of all where that element is among its competing phases.", "In our tests r²SCAN made most magnetic metals' net moments too large, a few by over half. A weak moment can be several times too large, and even a large one may not be real."], "caution": "Some of these results are doubtful; see the notes after them.", "structure": {"cell": {"a": 6.123}, "sites": [["Ti", "8c", 0.25, 0.25, 0.25], ["V", "4a", 0, 0, 0], ["Co", "4b", 0.5, 0.5, 0.5]], "relaxed_in": "r²SCAN", "starting_structure": "a calculated one from the Alexandria database"}, "values": {"magnetic_order": "ferrimagnetic", "kind_of_order_is_decided_in_this_method": false, "net_moment_μB_per_formula_unit": 1.84, "magnetisation_T": 0.37, "site_moments_μB": {"Ti": 0.11, "V": 1.97, "Co": -0.94}, "spin_polarisation_at_fermi_level_percent": -76, "list_of_orders": [{"order": "the ground state's order (spins opposed in all of the Co–V pairs at 3.06 Å and none of the V–V pairs at 4.33 Å)", "energy_meV_per_magnetic_atom": -26}, {"order": "spins opposed in 1/4 of the Co–V pairs at 3.06 Å and none of the V–V pairs at 4.33 Å (1.1 to 1.4 μB on Co)", "energy_meV_per_magnetic_atom": -21}, {"order": "spins opposed in 1/3 of the Co–V pairs at 3.06 Å and 2/3 of the V–V pairs at 4.33 Å (1.3 μB on Co)", "energy_meV_per_magnetic_atom": -4.8}, {"order": "parallel spins (1.4 μB on Co)", "energy_meV_per_magnetic_atom": 0}]}, "ground_state": {"method": "r²SCAN", "program": "dft", "energy_above_hull_meV_per_atom": 54}, "notes_on_the_results": {"notes": ["By their coarse meshes of k-points, the list's energies can be several meV off.", "The polarisation is averaged over about 0.1 eV, and is negative since it favours the minority spin.", "Another structure of this formula, one from Alexandria in space group P4/mmm, lies 47 meV per atom below the crystal.", "The magnetic order is undecided, since the lowest states are too close to rank with confidence. One of them has a net moment of 2.6 μB per formula unit, and the values are for another. Spins are opposed in all of the Co–V pairs at 3.06 Å and in none of the Co–Co pairs at 4.33 Å.", "This is the lowest state found from nine collinear starts. The list's distances and energies, per V or Co atom, are from rougher runs with fewer k-points, on the structure relaxed from parallel spins. With the two compared states relaxed and with the full k-points, this state lies 24 meV per V or Co atom below parallel spins. The list leaves out further states, from +30 up."]}}